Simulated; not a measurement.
{"series": "on hydroxylated monoclinic HfO₂(-111), with 2.3 terminal OH, 2.3 bridging OH and 2.3 H₂O per nm²: M(NMe₂)₄ binds at O–H and loses NMe₂ as HNMe₂", "what_changes": "the central atom M", "about": "These values are gathered from the members' own records, and the series may have further members that aren't given here. A pair of members is compared in the methods that have both. The methods disagree on it if two put it in opposite orders, each by more than any stated margin, and it's otherwise too close to tell if one is within that margin. Signs are counted likewise. A percentage is null where the mean size is within the margin. Agreement between methods doesn't show that they're right.", "quantities": [{"quantity": "the barrier from the lowest earlier minimum on the surface to the saddle, in eV", "methods_and_checks": ["Plane-wave PAW DFT on slabs in the DFT code, with no zero-point terms. A learned potential proposed the structures, r²SCAN+rVV10 converged them, and any other method is a single point on those. This sort of step missed our check against measurements. Against 4 measured apparent activation energies, of silanes with silica's OH and of water with Al–CH₃, with zero-point terms added, r²SCAN+rVV10 was off by 0.27 eV on average (31% of their mean size), and too low in 2. On the same structures the error was 0.26 eV (30%) in HSE06-D3(BJ), 0.28 eV (33%) in rev-vdW-DF2, 0.48 eV (56%) in RPBE. Of 5 differences over 0.3 eV between those cases, r²SCAN+rVV10 had the right sign in 3, and was off by 0.45 eV (55%) on average. One reference was measured in supercritical CO₂, and one is our slope through two measured rates. No barrier of a metal precursor, or on a nitride, was checked. As a rough test of energies, one molecule's ligand exchanges in r²SCAN+rVV10 released this share of a whole cycle's measured heat, which includes the film's condensation: 72% for Al₂O₃. RPBE has no dispersion term, so can put a state that dispersion binds, as it does a large adsorbed molecule, far too high. The methods' agreement is therefore also counted without it."], "members": [{"member": "Sn", "note": "Its own record lists a doubt. Its largest rise ends at a product far above its lowest.", "r²SCAN+rVV10": 0.3, "HSE06-D3(BJ)": 0.18, "rev-vdW-DF2": 0.07, "RPBE": 0.13, "ωB97M-V": 0.56}, {"member": "Zr", "note": "Its own record lists a doubt.", "r²SCAN+rVV10": 0.14, "HSE06-D3(BJ)": 0.2, "rev-vdW-DF2": 0.04, "RPBE": 0.04, "ωB97M-V": 0.23}], "agreement": {"margin": 0.03, "all methods but RPBE": {"on_each_member's_sign": {"agree": 2, "disagree": 0}, "on_each_pair's_order": {"agree": 0, "disagree": 0, "too_close_to_tell": 1}}, "all methods": {"on_each_member's_sign": {"agree": 2, "disagree": 0}, "on_each_pair's_order": {"agree": 0, "disagree": 0, "too_close_to_tell": 1}}, "HSE06-D3(BJ) against r²SCAN+rVV10": {"on_each_member's_sign": {"agree": 2, "disagree": 0}, "on_each_pair's_order": {"agree": 0, "disagree": 0, "too_close_to_tell": 1}, "mean_difference": -0.03, "mean_absolute_difference_as_percent_of_the_mean_size": 40.9, "mean_absolute_difference_in_changes_between_members_as_percent_of_their_mean_size": 112.5}, "rev-vdW-DF2 against r²SCAN+rVV10": {"on_each_member's_sign": {"agree": 2, "disagree": 0}, "on_each_pair's_order": {"agree": 0, "disagree": 0, "too_close_to_tell": 1}, "mean_difference": -0.165, "mean_absolute_difference_as_percent_of_the_mean_size": 75.0, "mean_absolute_difference_in_changes_between_members_as_percent_of_their_mean_size": 81.2}, "ωB97M-V against r²SCAN+rVV10": {"on_each_member's_sign": {"agree": 2, "disagree": 0}, "on_each_pair's_order": {"agree": 1, "disagree": 0}, "mean_difference": 0.175, "mean_absolute_difference_as_percent_of_the_mean_size": 79.5, "mean_absolute_difference_in_changes_between_members_as_percent_of_their_mean_size": 106.3}, "RPBE against r²SCAN+rVV10": {"on_each_member's_sign": {"agree": 2, "disagree": 0}, "on_each_pair's_order": {"agree": 1, "disagree": 0}, "mean_difference": -0.135, "mean_absolute_difference_as_percent_of_the_mean_size": 61.4, "mean_absolute_difference_in_changes_between_members_as_percent_of_their_mean_size": 43.7}}}, {"quantity": "the largest rise on the whole way from the reactants to the products, any desorption included, in eV", "methods_and_checks": ["Plane-wave PAW DFT on slabs in the DFT code, with no zero-point terms. A learned potential proposed the structures, r²SCAN+rVV10 converged them, and any other method is a single point on those. This sort of step missed our check against measurements. Against 4 measured apparent activation energies, of silanes with silica's OH and of water with Al–CH₃, with zero-point terms added, r²SCAN+rVV10 was off by 0.27 eV on average (31% of their mean size), and too low in 2. On the same structures the error was 0.26 eV (30%) in HSE06-D3(BJ), 0.28 eV (33%) in rev-vdW-DF2, 0.48 eV (56%) in RPBE. Of 5 differences over 0.3 eV between those cases, r²SCAN+rVV10 had the right sign in 3, and was off by 0.45 eV (55%) on average. One reference was measured in supercritical CO₂, and one is our slope through two measured rates. No barrier of a metal precursor, or on a nitride, was checked. As a rough test of energies, one molecule's ligand exchanges in r²SCAN+rVV10 released this share of a whole cycle's measured heat, which includes the film's condensation: 72% for Al₂O₃. RPBE has no dispersion term, so can put a state that dispersion binds, as it does a large adsorbed molecule, far too high. The methods' agreement is therefore also counted without it."], "members": [{"member": "Sn", "note": "Its own record lists a doubt. Its largest rise ends at a product far above its lowest.", "r²SCAN+rVV10": 1.37, "HSE06-D3(BJ)": 1.08, "rev-vdW-DF2": 0.96, "RPBE": 2.31, "ωB97M-V": 1.52}, {"member": "Zr", "note": "Its own record lists a doubt.", "r²SCAN+rVV10": 0.14, "HSE06-D3(BJ)": 0.2, "rev-vdW-DF2": 0.04, "RPBE": 2.03, "ωB97M-V": 0.23}], "agreement": {"margin": 0.03, "all methods but RPBE": {"on_each_member's_sign": {"agree": 2, "disagree": 0}, "on_each_pair's_order": {"agree": 1, "disagree": 0}}, "all methods": {"on_each_member's_sign": {"agree": 2, "disagree": 0}, "on_each_pair's_order": {"agree": 1, "disagree": 0}}, "HSE06-D3(BJ) against r²SCAN+rVV10": {"on_each_member's_sign": {"agree": 2, "disagree": 0}, "on_each_pair's_order": {"agree": 1, "disagree": 0}, "mean_difference": -0.115, "mean_absolute_difference_as_percent_of_the_mean_size": 23.2, "mean_absolute_difference_in_changes_between_members_as_percent_of_their_mean_size": 28.5}, "rev-vdW-DF2 against r²SCAN+rVV10": {"on_each_member's_sign": {"agree": 2, "disagree": 0}, "on_each_pair's_order": {"agree": 1, "disagree": 0}, "mean_difference": -0.255, "mean_absolute_difference_as_percent_of_the_mean_size": 33.8, "mean_absolute_difference_in_changes_between_members_as_percent_of_their_mean_size": 25.2}, "ωB97M-V against r²SCAN+rVV10": {"on_each_member's_sign": {"agree": 2, "disagree": 0}, "on_each_pair's_order": {"agree": 1, "disagree": 0}, "mean_difference": 0.12, "mean_absolute_difference_as_percent_of_the_mean_size": 15.9, "mean_absolute_difference_in_changes_between_members_as_percent_of_their_mean_size": 4.9}, "RPBE against r²SCAN+rVV10": {"on_each_member's_sign": {"agree": 2, "disagree": 0}, "on_each_pair's_order": {"agree": 1, "disagree": 0}, "mean_difference": 1.41, "mean_absolute_difference_as_percent_of_the_mean_size": 187.4, "mean_absolute_difference_in_changes_between_members_as_percent_of_their_mean_size": 77.2}}}, {"quantity": "the saddle's energy from the gas, in eV", "methods_and_checks": ["Plane-wave PAW DFT on slabs in the DFT code, with no zero-point terms. A learned potential proposed the structures, r²SCAN+rVV10 converged them, and any other method is a single point on those. This sort of step missed our check against measurements. Against 4 measured apparent activation energies, of silanes with silica's OH and of water with Al–CH₃, with zero-point terms added, r²SCAN+rVV10 was off by 0.27 eV on average (31% of their mean size), and too low in 2. On the same structures the error was 0.26 eV (30%) in HSE06-D3(BJ), 0.28 eV (33%) in rev-vdW-DF2, 0.48 eV (56%) in RPBE. Of 5 differences over 0.3 eV between those cases, r²SCAN+rVV10 had the right sign in 3, and was off by 0.45 eV (55%) on average. One reference was measured in supercritical CO₂, and one is our slope through two measured rates. No barrier of a metal precursor, or on a nitride, was checked. As a rough test of energies, one molecule's ligand exchanges in r²SCAN+rVV10 released this share of a whole cycle's measured heat, which includes the film's condensation: 72% for Al₂O₃. RPBE has no dispersion term, so can put a state that dispersion binds, as it does a large adsorbed molecule, far too high. The methods' agreement is therefore also counted without it."], "members": [{"member": "Sn", "note": "Its own record lists a doubt. Its largest rise ends at a product far above its lowest.", "r²SCAN+rVV10": -1.32, "HSE06-D3(BJ)": -1.31, "rev-vdW-DF2": -1.0, "RPBE": 1.04, "ωB97M-V": -1.07}, {"member": "Zr", "note": "Its own record lists a doubt.", "r²SCAN+rVV10": -1.64, "HSE06-D3(BJ)": -1.61, "rev-vdW-DF2": -1.12, "RPBE": 1.41, "ωB97M-V": -1.66}], "agreement": {"margin": 0.03, "all methods but RPBE": {"on_each_member's_sign": {"agree": 2, "disagree": 0}, "on_each_pair's_order": {"agree": 1, "disagree": 0}}, "all methods": {"on_each_member's_sign": {"agree": 0, "disagree": 2}, "on_each_pair's_order": {"agree": 0, "disagree": 1}}, "HSE06-D3(BJ) against r²SCAN+rVV10": {"on_each_member's_sign": {"agree": 2, "disagree": 0}, "on_each_pair's_order": {"agree": 1, "disagree": 0}, "mean_difference": 0.02, "mean_absolute_difference_as_percent_of_the_mean_size": 1.4, "mean_absolute_difference_in_changes_between_members_as_percent_of_their_mean_size": 6.2}, "rev-vdW-DF2 against r²SCAN+rVV10": {"on_each_member's_sign": {"agree": 2, "disagree": 0}, "on_each_pair's_order": {"agree": 1, "disagree": 0}, "mean_difference": 0.42, "mean_absolute_difference_as_percent_of_the_mean_size": 28.4, "mean_absolute_difference_in_changes_between_members_as_percent_of_their_mean_size": 62.5}, "ωB97M-V against r²SCAN+rVV10": {"on_each_member's_sign": {"agree": 2, "disagree": 0}, "on_each_pair's_order": {"agree": 1, "disagree": 0}, "mean_difference": 0.115, "mean_absolute_difference_as_percent_of_the_mean_size": 9.1, "mean_absolute_difference_in_changes_between_members_as_percent_of_their_mean_size": 84.4}, "RPBE against r²SCAN+rVV10": {"on_each_member's_sign": {"agree": 0, "disagree": 2}, "on_each_pair's_order": {"agree": 0, "disagree": 1}, "mean_difference": 2.71, "mean_absolute_difference_as_percent_of_the_mean_size": 182.8, "mean_absolute_difference_in_changes_between_members_as_percent_of_their_mean_size": 215.6}}}, {"quantity": "the adsorption energy, in eV", "methods_and_checks": ["Plane-wave PAW DFT on slabs in the DFT code, with no zero-point terms. A learned potential proposed the structures, r²SCAN+rVV10 converged them, and any other method is a single point on those. This sort of step missed our check against measurements. Against 4 measured apparent activation energies, of silanes with silica's OH and of water with Al–CH₃, with zero-point terms added, r²SCAN+rVV10 was off by 0.27 eV on average (31% of their mean size), and too low in 2. On the same structures the error was 0.26 eV (30%) in HSE06-D3(BJ), 0.28 eV (33%) in rev-vdW-DF2, 0.48 eV (56%) in RPBE. Of 5 differences over 0.3 eV between those cases, r²SCAN+rVV10 had the right sign in 3, and was off by 0.45 eV (55%) on average. One reference was measured in supercritical CO₂, and one is our slope through two measured rates. No barrier of a metal precursor, or on a nitride, was checked. As a rough test of energies, one molecule's ligand exchanges in r²SCAN+rVV10 released this share of a whole cycle's measured heat, which includes the film's condensation: 72% for Al₂O₃. RPBE has no dispersion term, so can put a state that dispersion binds, as it does a large adsorbed molecule, far too high. The methods' agreement is therefore also counted without it."], "members": [{"member": "Sn", "note": "Its own record lists a doubt. In its adsorbed state a bond of the surface's own has already changed. Its largest rise ends at a product far above its lowest.", "r²SCAN+rVV10": -1.61, "HSE06-D3(BJ)": -1.49, "rev-vdW-DF2": -1.04, "RPBE": 2.31, "ωB97M-V": -1.63}, {"member": "Zr", "note": "Its own record lists a doubt.", "r²SCAN+rVV10": -1.79, "HSE06-D3(BJ)": -1.81, "rev-vdW-DF2": -1.16, "RPBE": 2.03, "ωB97M-V": -1.89}], "agreement": {"margin": 0.03, "all methods but RPBE": {"on_each_member's_sign": {"agree": 2, "disagree": 0}, "on_each_pair's_order": {"agree": 1, "disagree": 0}}, "all methods": {"on_each_member's_sign": {"agree": 0, "disagree": 2}, "on_each_pair's_order": {"agree": 1, "disagree": 0}}, "HSE06-D3(BJ) against r²SCAN+rVV10": {"on_each_member's_sign": {"agree": 2, "disagree": 0}, "on_each_pair's_order": {"agree": 1, "disagree": 0}, "mean_difference": 0.05, "mean_absolute_difference_as_percent_of_the_mean_size": 4.1, "mean_absolute_difference_in_changes_between_members_as_percent_of_their_mean_size": 77.8}, "rev-vdW-DF2 against r²SCAN+rVV10": {"on_each_member's_sign": {"agree": 2, "disagree": 0}, "on_each_pair's_order": {"agree": 1, "disagree": 0}, "mean_difference": 0.6, "mean_absolute_difference_as_percent_of_the_mean_size": 35.3, "mean_absolute_difference_in_changes_between_members_as_percent_of_their_mean_size": 33.3}, "ωB97M-V against r²SCAN+rVV10": {"on_each_member's_sign": {"agree": 2, "disagree": 0}, "on_each_pair's_order": {"agree": 1, "disagree": 0}, "mean_difference": -0.06, "mean_absolute_difference_as_percent_of_the_mean_size": 3.5, "mean_absolute_difference_in_changes_between_members_as_percent_of_their_mean_size": 44.4}, "RPBE against r²SCAN+rVV10": {"on_each_member's_sign": {"agree": 0, "disagree": 2}, "on_each_pair's_order": {"agree": 1, "disagree": 0}, "mean_difference": 3.87, "mean_absolute_difference_as_percent_of_the_mean_size": 227.6, "mean_absolute_difference_in_changes_between_members_as_percent_of_their_mean_size": 55.6}}}, {"quantity": "the reaction energy, in eV", "methods_and_checks": ["Plane-wave PAW DFT on slabs in the DFT code, with no zero-point terms. A learned potential proposed the structures, r²SCAN+rVV10 converged them, and any other method is a single point on those. This sort of step missed our check against measurements. Against 4 measured apparent activation energies, of silanes with silica's OH and of water with Al–CH₃, with zero-point terms added, r²SCAN+rVV10 was off by 0.27 eV on average (31% of their mean size), and too low in 2. On the same structures the error was 0.26 eV (30%) in HSE06-D3(BJ), 0.28 eV (33%) in rev-vdW-DF2, 0.48 eV (56%) in RPBE. Of 5 differences over 0.3 eV between those cases, r²SCAN+rVV10 had the right sign in 3, and was off by 0.45 eV (55%) on average. One reference was measured in supercritical CO₂, and one is our slope through two measured rates. No barrier of a metal precursor, or on a nitride, was checked. As a rough test of energies, one molecule's ligand exchanges in r²SCAN+rVV10 released this share of a whole cycle's measured heat, which includes the film's condensation: 72% for Al₂O₃. RPBE has no dispersion term, so can put a state that dispersion binds, as it does a large adsorbed molecule, far too high. The methods' agreement is therefore also counted without it."], "members": [{"member": "Sn", "note": "Its own record lists a doubt. Its largest rise ends at a product far above its lowest.", "r²SCAN+rVV10": -2.44, "HSE06-D3(BJ)": -2.43, "rev-vdW-DF2": -1.93, "RPBE": 0.13, "ωB97M-V": -2.37}, {"member": "Zr", "note": "Its own record lists a doubt.", "r²SCAN+rVV10": -2.94, "HSE06-D3(BJ)": -3.06, "rev-vdW-DF2": -2.41, "RPBE": -0.25, "ωB97M-V": -3.14}], "agreement": {"margin": 0.03, "all methods but RPBE": {"on_each_member's_sign": {"agree": 2, "disagree": 0}, "on_each_pair's_order": {"agree": 1, "disagree": 0}}, "all methods": {"on_each_member's_sign": {"agree": 1, "disagree": 1}, "on_each_pair's_order": {"agree": 1, "disagree": 0}}, "HSE06-D3(BJ) against r²SCAN+rVV10": {"on_each_member's_sign": {"agree": 2, "disagree": 0}, "on_each_pair's_order": {"agree": 1, "disagree": 0}, "mean_difference": -0.055, "mean_absolute_difference_as_percent_of_the_mean_size": 2.4, "mean_absolute_difference_in_changes_between_members_as_percent_of_their_mean_size": 26.0}, "rev-vdW-DF2 against r²SCAN+rVV10": {"on_each_member's_sign": {"agree": 2, "disagree": 0}, "on_each_pair's_order": {"agree": 1, "disagree": 0}, "mean_difference": 0.52, "mean_absolute_difference_as_percent_of_the_mean_size": 19.3, "mean_absolute_difference_in_changes_between_members_as_percent_of_their_mean_size": 4.0}, "ωB97M-V against r²SCAN+rVV10": {"on_each_member's_sign": {"agree": 2, "disagree": 0}, "on_each_pair's_order": {"agree": 1, "disagree": 0}, "mean_difference": -0.065, "mean_absolute_difference_as_percent_of_the_mean_size": 5.0, "mean_absolute_difference_in_changes_between_members_as_percent_of_their_mean_size": 54.0}, "RPBE against r²SCAN+rVV10": {"on_each_member's_sign": {"agree": 1, "disagree": 1}, "on_each_pair's_order": {"agree": 1, "disagree": 0}, "mean_difference": 2.63, "mean_absolute_difference_as_percent_of_the_mean_size": 97.8, "mean_absolute_difference_in_changes_between_members_as_percent_of_their_mean_size": 24.0}}}]}